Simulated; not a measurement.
{"formula": "CdAs2", "space_group": "I4_122", "property": "point defect", "of": {"defect": "Ge on As's site"}, "method": {"name": "DD-RSH-CAM supercell at one k-point, with the atoms held where r²SCAN+rVV10 left them after a search in PBEsol, and corrected for its size", "program": "VASP 6.6.1, with our DFT code for the band gap and the permittivities, our DFT code for the step to the valence-band top, and pydefect 0.10.1 for the correction", "known_error": "Four deep acceptors' levels were 0.4 to 1.2 eV deeper than measured. Any check of this hybrid's levels against measurement, here or in the notes, used r²SCAN's step from the supercell's highest filled level to the valence-band top. None was repeated with the hybrid's own step, which is used here. That step is calculated in our DFT code, and is taken to be the same in VASP."}, "notes": ["Charges from +1 to −1 were calculated, in a supercell of 48 atoms whose images lie 11.3 Å apart. There, at one mean-value k-point, away from Γ, VASP relaxed seven defect structures with PBEsol, and then, with r²SCAN+rVV10, the best at each charge that the defect held. A relaxation stops, often at its first step in the second functional, once it is predicted to gain under 4 meV more in the first or 8 meV in the second, and that gain is counted. One that runs out of steps may have up to 50 meV left. The size correction (after Kumagai and Oba) uses a static permittivity of 17.2 to 18.6 by axis.", "Only the nearest neighbours are listed, so longer bonds may be left out."], "caution": "Some of these results are doubtful; see the notes after them.", "structure": {"cell": {"a": 7.981, "c": 4.691}, "sites": [["Cd", "4a", 0, 0, 0], ["As", "8f", 0.4396, 0.25, 0.125]], "relaxed_in": "r²SCAN+rVV10", "starting_structure": "a calculated one from the Materials Project"}, "values": {"host_band_gap_eV": 0.93, "stable_charges": [0, -1], "further_charges_may_be_stable": true, "transition_levels": [{"charges": "0/-1", "above_valence_band_eV": null, "below_conduction_band_eV": null}]}, "ground_state": {"method": "r²SCAN+rVV10", "program": "our DFT code", "energy_above_hull_meV_per_atom": 0, "magnetic_order": "none"}, "notes_on_the_results": {"notes": ["VASP then ran DD-RSH-CAM on three of the defect's structures and on the perfect cell, with the atoms held. Those are the states that were stable in r²SCAN or might become so, and the hybrid hasn't tested any other charge. The valence-band top is the perfect cell's highest level, moved by DD-RSH-CAM's own step from its k-point to the true top, and the gap of 0.9 eV is DD-RSH-CAM's by our DFT code. The step from the perfect cell's highest filled level to the valence-band top is 0.27 eV, by two DD-RSH-CAM runs in our DFT code on r²SCAN+rVV10's structures: the perfect supercell at its one k-point, and the crystal's own cell on a k-mesh. Having only one k-point shifts that level, usually downwards through the exact exchange, and counting the step from it cancels that error. DD-RSH-CAM's share of exact exchange falls from 100% at short range to 8% at long range, which is the inverse of the crystal's electronic permittivity, and is half way between at 0.4 Å.", "A carrier is widely spread in the hybrid. In so small a cell its exchange with itself and the size correction then make its level too deep, so that isn't settled. In our tests such acceptors came out 0.15 to 0.35 eV deeper than measured.", "A charge of +1 isn't counted, since its last carriers are probably the band's own, which only so small a cell holds near the defect.", "As the Fermi level rises through the gap, the defect's charge seems to go from +1 to 0, then −1. (+1/0) isn't settled, and came out 0.01 eV above the valence-band top and 0.92 eV below the conduction-band bottom. (0/−1) isn't settled, and came out 0.22 eV above the valence-band top and 0.71 eV below the conduction-band bottom.", "Counting from the valence-band top, the study from r²SCAN+rVV10's energies, in HSE06's gap of 0.9 eV, has (0/−1) at 0.08 eV. That puts (0/−1) 0.85 eV below HSE06's conduction-band bottom.", "At a charge of −1, it has 2 As at 2.46 Å and 2 Cd at 2.61 Å, where As had 2 As at 2.44 Å and 2 Cd at 2.70 Å. At a charge of 0, with one unpaired electron, it has 2 As at 2.45 Å and 2 Cd at 2.67 Å, where As had 2 As at 2.44 Å and 2 Cd at 2.70 Å. At a charge of +1, it has 2 As at 2.45 Å and 2 Cd at 2.74 to 2.79 Å, where As had 2 As at 2.44 Å and 2 Cd at 2.70 Å.", "At a charge of +1 and 0 a carrier has a wide orbital, which in so small a cell gains up to 0.14 eV too much by exchange with itself, so it may be bound that much less.", "The remaining notes are on the crystal's structure and ground state.", "At its size, the gap in r²SCAN+rVV10 is typically 20 to 40% too narrow, by our tests, and can be under half the real one."]}, "run_times": {"this_property": ["Our DFT code, r²SCAN DFPT permittivity and Born charges with their ground state (6 atoms, 160 k-points, 1,215-point k-mesh for the density and further k-points of its own for the field's response): 2.8 min on 4 vCPUs (AMD EPYC).", "Our DFT code, RPA@r²SCAN dielectric matrix at one q-point with its ground state (6 atoms, 3 k-points, 1,341 empty bands, 150 eV screening cutoff): 13 s on 16 vCPUs (AMD EPYC).", "Our DFT code, DD-RSH-CAM single point (6 atoms, 6×6×6 k-mesh): 61 s on 16 vCPUs (AMD EPYC).", "Our DFT code, DD-RSH-CAM's screened stand-in single point with band energies (6 atoms, 6×6×6 k-mesh, bands at 3 k-points): 95 s on 16 vCPUs (AMD EPYC).", "Our DFT code, r²SCAN single point, 2 runs (6 atoms): 3 s (81 k-points) and 14 s (256 k-points) on 4 vCPUs (AMD EPYC).", "Our DFT code, r²SCAN single point with band energies, 3 runs (6 atoms): from 12 s (160 k-points, bands at 6 k-points) to 20 s (160 k-points, bands at 84 k-points) on 4 vCPUs (AMD EPYC), summing to 46 s.", "Our DFT code, HSE06 single point with band energies (6 atoms, 6×6×6 k-mesh, bands at 3 k-points): 85 s on 16 vCPUs (AMD EPYC).", "Our DFT code, r²SCAN DFPT Γ-point phonons, permittivity and Born charges with their ground state (6 atoms, 160 k-points, 1,215-point k-mesh for the density and further k-points of its own for the field's response): 59 s on 16 vCPUs (AMD EPYC).", "pydefect, finite-size charge corrections, 8 runs: 2 to 3 s each on 4 vCPUs (Intel Xeon), summing to 18 s.", "Our DFT code, DD-RSH-CAM single point of the perfect supercell for the step to the valence-band top (48 atoms, 1 k-point): 49 s on 16 vCPUs (Intel Xeon).", "Our DFT code, DD-RSH-CAM single point with band edges for the step to the valence-band top (6 atoms, 150 k-points): 49 s on 16 vCPUs (Intel Xeon).", "Its runs, timed or not, include those on the perfect crystal, and the semilocal search for the defect's structures."]}}